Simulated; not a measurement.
{"formula": "C16H28N2O5S", "space_group": "P1", "property": "orbital make-up of the electronic states", "method": {"name": "r²SCAN+rVV10, with Löwdin's projections of the states", "program": "our DFT code", "known_error": "In our tests on 61 crystals, our DFT code and VASP agreed within 0.05 eV on a centre and 1 point on a share nine times in ten, but another choice of orbitals often changes a share by 10 to 60% of itself, and typically moves a centre by 0.1 eV, or by 0.3 for an early metal's d and 0.7 for a metal's p."}, "notes": ["Our DFT code projects the states on free atoms' orbitals, made orthogonal by Löwdin's method, and our own script averages over energy, so counts and shares are approximate.", "A shell's centre is the mean energy of the middle 80% of its filled states, over all its element's atoms, and its marks are the means around their 10% and 90% points. Its count includes its share of the bonds, so a formally empty shell has one too.", "What a shell has below the lowest energy that is counted, as in the 2s bands of N, O and F, is left out, so its count can be short.", "Energies are from the valence-band top, and states are counted down to −12 eV. A shell may have gaps between its marks, so its centre is a mean and needn't be a level. Weight in a distant band can pull a mark far out, and the centre too.", "The shares of the highest filled and the lowest empty state are means over any states that are degenerate with them. Those within 0.3 eV can differ, since a flatter band nearby can outweigh that state.", "The rest of the states lies in shells that aren't named, such as most elements' outer s, or in no orbital, as between the atoms.", "The remaining notes are on the crystal's structure and ground state.", "In a crystal of molecules, the gap in r²SCAN+rVV10 was typically 35 to 45% narrower than by G₀W₀ in our tests."], "caution": "The crystal's structure or ground state is in some doubt; see the notes after the results.", "values": {"filled_shells": {"C 2p": {"electrons_per_atom": 2.8, "centre_eV": -4.93, "lower_mark_eV": -8.5, "upper_mark_eV": -2.5}, "H 1s": {"electrons_per_atom": 0.7, "centre_eV": -4.93, "lower_mark_eV": -9.3, "upper_mark_eV": -1.9}, "O 2p": {"electrons_per_atom": 4.6, "centre_eV": -3.44, "lower_mark_eV": -8.4, "upper_mark_eV": -0.6}, "N 2p": {"electrons_per_atom": 3.7, "centre_eV": -3.79, "lower_mark_eV": -8.5, "upper_mark_eV": -0.6}, "S 3p": {"electrons_per_atom": 2.7, "centre_eV": -4.46, "lower_mark_eV": -8.4, "upper_mark_eV": -0.2}}, "shares_within_0.3_eV_of_the_valence_band_top_percent": {"O 2p": 52, "S 3p": 19, "C 2p": 13, "H 1s": 5, "N 2p": 2, "the rest": 10}, "shares_within_0.3_eV_of_the_conduction_band_bottom_percent": {"C 2p": 38, "N 2p": 24, "H 1s": 13, "S 3p": 5, "O 2p": 2, "the rest": 18}, "shares_of_the_highest_filled_state_percent": {"O 2p": 53, "S 3p": 19, "C 2p": 13, "H 1s": 5, "N 2p": 2, "the rest": 10}, "shares_of_the_lowest_empty_state_percent": {"C 2p": 35, "N 2p": 24, "H 1s": 11, "S 3p": 7, "O 2p": 2, "the rest": 21}}, "structure": {"cell": {"a": 5.952, "b": 8.742, "c": 9.759, "alpha": 118.19, "beta": 93.89, "gamma": 96.07}, "sites": [["C", "1a", 0, 0, 0], ["C", "1a", -0.042, 0.376, 0.5613], ["C", "1a", 0.0333, 0.2764, 0.3997], ["C", "1a", 0.0417, 0.3062, 0.6687], ["C", "1a", 0.1245, 0.7583, 0.1438], ["C", "1a", 0.1528, 0.8593, 0.9355], ["C", "1a", 0.2253, 0.7812, 0.2992], ["C", "1a", 0.2823, 0.8405, 0.07], ["C", "1a", 0.4202, 0.9609, 0.5359], ["C", "1a", 0.4562, 0.7331, 0.0012], ["C", "1a", 0.5113, 0.3188, 0.1101], ["C", "1a", 0.5558, 0.8103, 0.4469], ["C", "1a", 0.7327, 0.4496, 0.1535], ["C", "1a", 0.7009, 0.372, 0.5455], ["C", "1a", 0.7595, 0.1893, 0.9433], ["C", "1a", 0.896, 0.0402, 0.876], ["H", "1a", -0.0164, 0.33, 0.3235], ["H", "1a", 0.0303, 0.0768, 0.8208], ["H", "1a", -0.0473, 0.1392, 0.3453], ["H", "1a", -0.0231, 0.368, 0.7813], ["H", "1a", -0.0145, 0.1641, 0.6108], ["H", "1a", 0.1023, 0.1197, 0.094], ["H", "1a", 0.0728, 0.6181, 0.0632], ["H", "1a", 0.1091, 0.7115, 0.3415], ["H", "1a", 0.2177, 0.278, 0.4085], ["H", "1a", 0.2835, 0.9022, 0.882], ["H", "1a", 0.228, 0.3286, 0.691], ["H", "1a", 0.3685, 0.9709, 0.1597], ["H", "1a", 0.3186, 0.9345, 0.6141], ["H", "1a", 0.3766, 0.3453, 0.0457], ["H", "1a", 0.4471, 0.3165, 0.2113], ["H", "1a", 0.5261, 0.0895, 0.6014], ["H", "1a", 0.5564, 0.7211, 0.4962], ["H", "1a", 0.7081, 0.5487, 0.1187], ["H", "1a", 0.7323, 0.8555, 0.4429], ["H", "1a", 0.6531, 0.4466, 0.4874], ["H", "1a", 0.6168, 0.2359, 0.473], ["H", "1a", 0.6365, 0.4256, 0.6587], ["H", "1a", 0.69, 0.2189, 0.852], ["H", "1a", 0.8001, 0.5126, 0.2776], ["H", "1a", 0.7859, 0.9243, 0.7819], ["H", "1a", 0.8637, 0.9609, 0.0519], ["H", "1a", 0.8657, 0.6598, 0.8299], ["H", "1a", 0.9692, 0.8176, 0.1625], ["O", "1a", 0.2733, 0.961, 0.4142], ["O", "1a", 0.4384, 0.721, 0.2898], ["O", "1a", 0.576, 0.1509, 0.0129], ["O", "1a", 0.8934, 0.3428, 0.0654], ["O", "1a", 0.9817, 0.6721, 0.5419], ["N", "1a", 0.0307, 0.6886, 0.8166], ["N", "1a", 0.5863, 0.6452, 0.9348], ["S", "1a", 0.1028, 0.6059, 0.6374]], "relaxed_in": "r²SCAN+rVV10", "starting_structure": "a measured one from the Crystallography Open Database"}, "ground_state": {"method": "r²SCAN+rVV10", "program": "our DFT code", "energy_above_hull_meV_per_atom": 203, "magnetic_order": "none"}, "notes_on_the_results": {"notes": ["The remaining notes are on the crystal's structure and ground state.", "The crystal's relaxation moved far from the starting structure.", "Its volume ends 6% smaller than in the measured structure from which it began. The calculation leaves out thermal and zero-point expansion."]}, "run_times": {"this_property": ["Our DFT code, r²SCAN+rVV10 single point with density of states (52 atoms, 60 k-points, 490-point k-mesh for the density of states): 3.7 min on 16 vCPUs (AMD EPYC)."]}}